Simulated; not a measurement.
{"formula": "SrLaON", "space_group": "Pmma", "property": "relaxed structure and formation energy", "method": {"name": "r²SCAN", "program": "dft", "known_error": "On compounds other than oxides and halides in our tests, it missed measured formation enthalpies by 0.06 eV per atom and volumes by 1.6% on average. Its competing phases and elements may have used any of our builds. Put on one zero, their energies agreed within 0.13 meV per atom in nine of ten, but about one magnetic run in fifty ended in another state."}, "notes": ["A learned potential took the relaxation's first steps, and DFT finished it. No distortion of lower symmetry was looked for, except any that an order of spins or orbitals brings, so the crystal may be unstable against one.", "The hull is built from a list of measured and predicted phases of these elements, in the same method. Most of those were relaxed by a learned potential and then loosely by DFT, which in a few left the potential's cell as it was.", "Our list of phases has no other structure of this formula, so none was compared.", "The gap in r²SCAN is typically 20 to 30% too narrow, by our tests."], "values": {"formation_energy_eV_per_atom": -2.162, "energy_above_hull_meV_per_atom": 91, "cohesive_energy_eV_per_atom": 5.5, "band_gap_eV": 1.49, "gap_is_direct": true, "least_direct_gap_eV": 1.49, "density_g_per_cm3": 5.12, "volume_Å3_per_atom": 20.8, "magnetic_order": "none", "dimensions_of_bonding": 3, "is_polar": false, "nearest_neighbours_Å": {"La–N": 2.31, "La–O": 2.49, "Sr–O": 2.51}, "neighbours": {"Sr": "3 O (1 at 2.51 and 2 at 2.61 Å) and 2 N at 2.57 Å [SrO₃N₂ trigonal bipyramid]", "La": "3 N (1 at 2.31 and 2 at 2.61 Å) and 2 O at 2.49 Å [LaN₃O₂ trigonal bipyramid]", "O": "2 La at 2.49 Å and 3 Sr (1 at 2.51 and 2 at 2.61 Å)", "N": "3 La (1 at 2.31 and 2 at 2.61 Å) and 2 Sr at 2.57 Å"}, "shortest_distances_of_other_pairs_Å": {"Sr–La": 3.6, "La–La": 3.61, "Sr–Sr": 3.62}, "lowest_mixture_of_other_formulas": [{"formula": "LaN", "space_group": "I4mm", "share_of_atoms": 0.5, "formation_energy_eV_per_atom": -1.531, "structure_is_from": "our own calculations"}, {"formula": "SrO", "space_group": "Fm-3m", "share_of_atoms": 0.5, "formation_energy_eV_per_atom": -2.976, "structure_is_from": "the Materials Project"}], "energy_above_that_mixture_meV_per_atom": 91}, "structure": {"cell": {"a": 5.213, "b": 4.547, "c": 7.022}, "sites": [["Sr", "2e", 0.25, 0, 0.1787], ["La", "2f", 0.25, 0.5, 0.6779], ["O", "2e", 0.25, 0, 0.8217], ["N", "2f", 0.25, 0.5, 0.3483]], "relaxed_in": "r²SCAN", "before_relaxation": {"source": "a calculated one from the Open Quantum Materials Database", "space_group": "Pmma", "cell": {"a": 5.234, "b": 4.471, "c": 7.06}, "sites": [["Sr", "2e", 0.25, 0, 0.1773], ["La", "2f", 0.25, 0.5, 0.6761], ["O", "2e", 0.25, 0, 0.8226], ["N", "2f", 0.25, 0.5, 0.3497]]}}, "notes_on_the_results": {"notes": ["Through its 3 O and 2 N, Sr shares edges with 2 Sr and 4 La, and corners with 4 Sr (Sr–N/O–Sr 125 to 180°) and 4 La. Through its 2 O and 3 N, La shares edges with 4 Sr and 2 La, and corners with 4 Sr and 4 La (La–O/N–La 132 to 172°).", "The formation energy is relative to fcc Sr (ferromagnetic in r²SCAN, unlike the real metal; the moments lower that metal by about 8 meV per Sr atom), double hcp La, O₂ molecules and N₂ molecules.", "The LaN in the mixture lies 12 meV per atom below a measured form, which is in space group Fm-3m (COD 1537959).", "No moments survive from a start with parallel spins.", "The band gap is direct, at Γ."]}, "run_times": {"relaxation_and_ground_state": ["The learned potential PET-MAD, first guess at the structure, which DFT may not use (8 atoms): 14 s on 4 vCPUs (AMD EPYC).", "r²SCAN single point, 2 runs (8 atoms): 18 s (240 k-points) and 23 s (72 k-points, spin-polarised) on 4 vCPUs (Intel Xeon).", "r²SCAN relaxation (8 atoms, 72 k-points, 7 steps): 11 s on 4 vCPUs (Intel Xeon).", "r²SCAN single point with band energies, 2 runs (8 atoms, 72 k-points): 10 s (bands at 4 k-points) and 14 s (bands at 89 k-points) on 4 vCPUs (Intel Xeon).", "Together these used 6.0 vCPU-minutes."]}}